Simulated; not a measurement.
{"formula": "Hf2Co21B6", "space_group": "Fm-3m", "property": "plasma frequency and Fermi velocity", "method": {"name": "r²SCAN", "program": "The DFT code and BoltzTraP2 26.3.1", "known_error": "In our tests on 28 metals, its plasma frequencies missed the measured ones by 13% in the median and were mostly too high, most of all in the magnets Fe and FeSn, at 1.7 and 2.6 times the measured."}, "notes": ["BoltzTraP2 interpolated the bands from 455 irreducible k-points. The sums over the Fermi surface are at 300 K, without spin–orbit coupling. The plasma frequency is Drude's, unscreened. All electrons are taken to have one mean free path λ, which isn't calculated. Correlations that make electrons heavier are left out.", "These are the figures of the magnetic order that is given, and can change much with that order.", "The remaining notes are on the crystal's structure and ground state.", "r²SCAN puts the magnetic metals Cr, Fe and Co too low in energy beside many of their compounds, so one that has been made can seem unstable, most of all where that element is among its competing phases.", "r²SCAN can give a metal moments that are too large, or that the real one lacks, and can choose the wrong order."], "values": {"plasma_frequency_eV": 2.85, "rms_fermi_velocity_1e5_m_per_s": 1.84, "resistivity_times_mean_free_path_1e-16_ohm_m2": 16.2, "spin_polarisation_of_current_percent": 69}, "structure": {"cell": {"a": 10.525}, "sites": [["Hf", "8c", 0.25, 0.25, 0.25], ["Co", "4a", 0, 0, 0], ["Co", "32f", 0.3863, 0.3863, 0.3863], ["Co", "48h", 0, 0.1718, 0.1718], ["B", "24e", 0.2704, 0, 0]], "relaxed_in": "r²SCAN", "starting_structure": "a calculated one from the Materials Project"}, "ground_state": {"method": "r²SCAN", "program": "dft", "energy_above_hull_meV_per_atom": 44, "magnetic_order": "ferromagnetic"}, "notes_on_the_results": {"notes": ["The mean plasma frequency is 2.62 eV for the majority spin and 1.13 eV for the minority spin, which add in squares. In these sums the two spins have 0.17 and 0.75 states per eV and atom, with root-mean-square velocities of 3.90 and 0.81 × 10⁵ m/s. With one relaxation time, the current's spin polarisation is 69%, in favour of the majority spin."]}, "run_times": {"this_property": ["r²SCAN single point with band energies, 16 runs (29 atoms, 7×7×7 k-mesh, spin-polarised): from 36 s (bands at 20 k-points) to 2.4 min (bands at 160 k-points) on 16 vCPUs (AMD EPYC), summing to 25 min.", "BoltzTraP2, band interpolation and Boltzmann transport, 5 runs (29 atoms, 32 bands): from 7 s (73 irreducible k-points) to 15 s (35 irreducible k-points) on 4 vCPUs (AMD EPYC), summing to 57 s.", "Together these used 6.8 vCPU-hours."]}}